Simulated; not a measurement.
{"formula": "Na2ZrGeS5", "space_group": "Cmc2_1", "property": "effective masses", "method": {"name": "r²SCAN without spin–orbit coupling or phonons, as the bare bands' conductivity masses, averaged over each edge's carriers at 300 K", "program": "The DFT code and BoltzTraP2 26.3.1", "known_error": "In our tests against HSE06 with spin–orbit coupling, r²SCAN's mean masses were 8% off for the electrons of 12 semiconductors and 13% off for the holes of nine, which were mostly too light."}, "notes": ["A carrier's mass is the harmonic mean over directions.", "The distance to the next band is the least at one k-point, among the states within 0.1 eV of the edge.", "Values are capped at 50 mₑ. A heavier mass is only rough, and the interpolation's noise can make it far too light.", "Coordinates of k are in the reciprocal axes of the conventional cell.", "The remaining notes are on the crystal's structure and ground state.", "The gap in r²SCAN is typically 20 to 30% too narrow, by our tests."], "caution": "Some of these results are doubtful; see the notes after them.", "values": {"electron_mass_mₑ": 0.43, "electron_masses_by_direction_mₑ": {"along a": 0.19, "along c": 0.67, "along b": 3.5}, "electron_density_of_states_mass_mₑ": 0.69, "effective_density_of_conduction_states_at_300_K_per_cm3": 1.4e+19, "conduction_bottom_at": "Γ", "distance_to_the_next_conduction_band_eV": 0.31, "hole_mass_mₑ": 1.3, "hole_masses_by_direction_mₑ": {"along a": 0.44, "along c": 36, "along b": "over 50"}, "hole_density_of_states_mass_mₑ": 4.1, "effective_density_of_valence_states_at_300_K_per_cm3": 2.1e+20, "valence_top_at": "zone-boundary point k = (0, 1, 0)", "distance_to_the_next_valence_band_eV": 0.0}, "structure": {"cell": {"a": 3.689, "b": 17.5, "c": 12.657}, "sites": [["Na", "4a", 0, 0.1002, 0], ["Na", "4a", 0, 0.1224, 0.3294], ["Zr", "4a", 0, 0.2221, 0.6125], ["Ge", "4a", 0, 0.4333, 0.2386], ["S", "4a", 0, 0.0523, 0.6278], ["S", "4a", 0, 0.2926, 0.981], ["S", "4a", 0, 0.3075, 0.2613], ["S", "4a", 0, 0.3526, 0.6546], ["S", "4a", 0, 0.4963, 0.3818]], "relaxed_in": "r²SCAN", "starting_structure": "a calculated one from the Alexandria database"}, "ground_state": {"method": "r²SCAN", "program": "dft", "energy_above_hull_meV_per_atom": 48, "magnetic_order": "none"}, "notes_on_the_results": {"notes": ["Holes, whose edge lies at the zone-boundary point k = (0, 1, 0): 0.44 mₑ along a, 36.3 along c and 58 along b, with a harmonic mean of 1.30. Their density-of-states mass, with all bands and valleys, is 4.15 mₑ. At the edge's own wavevector, the next band lies 0.04 eV lower. Among the states within 0.1 eV of the edge, that vertical distance falls to zero.", "HSE06 puts the valence top at Γ, so the holes' masses may differ from these."]}, "run_times": {"this_property": ["r²SCAN single point with band energies, 6 runs (18 atoms, 24 k-points): from 16 s (bands at 34 k-points) to 62 s (bands at 320 k-points) on 16 vCPUs (Intel Xeon), summing to 3.8 min.", "BoltzTraP2, band interpolation and Boltzmann transport (18 atoms, 8 bands, 420 irreducible k-points): 9 s on 4 vCPUs (AMD EPYC).", "Together these used 61 vCPU-minutes."]}}